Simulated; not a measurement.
{"formula": "SbAsP2", "space_group": "R3m", "property": "Mössbauer parameters", "of": {"nucleus": "121Sb"}, "method": {"name": "r²SCAN+rVV10", "program": "dft", "known_error": "In our tests its isomer shifts missed 16 measured ones by 0.5 mm/s on average, and its quadrupole couplings missed 83 measured ones of various elements, three of them Sb's, by 10% in the median."}, "notes": ["The parameters are for atoms at rest. Velocities are for the γ ray of 37.13 keV. The coupling is eQVzz, for the ground level's tabulated quadrupole moment Q of −543 mb (Stone, IAEA, INDC(NDS)-0833, 2021).", "The isomer shift is against InSb, from the density at the nucleus by a straight line that is fitted to the measured shifts of 16 sites. In our tests that line put InSb itself at +0.47 mm/s, and not at zero. How well it ranks similar crystals hasn't been tested.", "Spin–orbit coupling is left out, which can move the gradients at and beside Sb. In our tests it moved some heavy elements' by next to nothing, and Bi's in Bi₂Se₃ by over half."], "structure": {"cell": {"a": 3.673, "c": 23.057}, "sites": [["Sb", "3a", 0, 0, 0], ["As", "3a", 0, 0, 0.1952], ["P", "3a", 0, 0, 0.4761], ["P", "3a", 0, 0, 0.7291]], "relaxed_in": "r²SCAN+rVV10", "starting_structure": "a calculated one from the Alexandria database"}, "values": {"sites": {"Sb": {"isomer_shift_mm_per_s": -2.54, "quadrupole_coupling_mm_per_s": 7.0, "Vzz_1e21_V_per_m2": -16.0, "asymmetry": 0, "Vzz_axis": "along c"}}}, "ground_state": {"method": "r²SCAN+rVV10", "program": "dft", "energy_above_hull_meV_per_atom": 117, "magnetic_order": "none"}, "notes_on_the_results": {"notes": ["By Löwdin's projections, Sb's valence shell holds 1.77 s and 2.96 p electrons, of which the p orbital along the axis of Vzz holds 1.13 electrons, and the two across it 0.91 each on average. These counts move charge from anions to cations, so they compare only between sites with like neighbours, and to about 0.03 electron. In our tests such counts followed large changes of a gradient, but not always those of about 10%. In a few test crystals an s electron was worth about −19 mm/s of shift, and a p electron +1."]}, "run_times": {"this_property": ["r²SCAN+rVV10 single point with electric field gradients, 2 runs (4 atoms): 13 s (5,324 k-points) and 33 s (10,800 k-points) on 16 vCPUs.", "r²SCAN+rVV10 single point (4 atoms, 2,700 k-points): 63 s on 4 vCPUs (Intel Xeon).", "Together these used 16 vCPU-minutes."]}}